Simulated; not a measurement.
{"material": "amorphous Ge₄₃Se₅₇", "family": "infrared chalcogenide glasses", "design": {"base": "Se", "second": "Ge", "second_percent": 43, "third": null, "third_percent": 0, "fourth": null, "fourth_percent": 0}, "nominal_atomic_percent": {"Ge": 43.0, "Se": 57.0}, "method": "One cell of this glass, which learned potentials quenched from the melt and DFT then relaxed. One cell's values scatter about the glass's. The melts were cooled under a load, which was chosen to bring six trial glasses near their measured densities. So fast a quench leaves more disorder than a real glass has, and the composition may really crystallise or unmix. VASP then calculated the cells in r²SCAN+rVV10 at one k-point, without spin. A cell counts as relaxed if no force is over 0.15 eV/Å. A learned potential proposes how the ions follow a strain or a field, and directions in which it slides are pinned. That can leave one cell's modulus a fifth too high. The moduli are Voigt's averages, an upper bound. Neighbours are counted within 0.4 Å of the sum of their covalent radii but not across four-membered rings, and their means are over the atoms. The mean bond length averages each kind of bond's median. The formation energy is from the elements' crystals and molecules, whose runs had their own cutoff and k-meshes, with no correction. The electrons' responses are plain r²SCAN's. The spectrum is of independent electrons on a finer mesh, with the empty bands raised by HSE06's shift. Tauc's line is fitted where α is 100,000 to 400,000 per cm. The index is at 1550 nm, from that spectrum alone. The index leaves out the defects' absorption, below the Tauc gap or under 0.25 eV in r²SCAN. A nearly gapless cell's index can be a fifth from the others'.", "check_against_measurements": {"summary": "Against measurements on chalcogenide films and glasses, this method's mean error, and its root-mean-square error in a change, were: density 3% low and 4% (32 cases, and 1 with no value); Young's modulus 14% low and 20% (32 cases); index 7% high and 11% (18 cases); dielectric constant κ 4% high and 24% (8 cases, and 2 with no value); Tauc gap 22% low and 29% (27 cases). Over amorphous materials of all sorts, they were 1% high and 2% for 50 bond lengths, and 1% high and 13% for 53 coordination numbers. Between like materials the Tauc gap did no better than predicting no change. There were too few cases to judge dielectric constant κ. No formation energy or thermal conductivity was compared.", "properties": {"density": {"bar": "met", "least_change_taken_as_resolved": "10%"}, "Young's modulus": {"bar": "missed, with an error in a change of 20%, against a bar of 13% and 44% for predicting no change", "least_change_taken_as_resolved": "22%"}, "refractive index": {"bar": "missed, with an error in a change of 11%, against a bar of 3.5% and 22% for predicting no change", "least_change_taken_as_resolved": "13%"}, "mean bond length": {"bar": "missed, with an error in a change of 2.7% among films, against a bar of 2% and 22% for predicting no change", "least_change_taken_as_resolved": "4%"}, "mean coordination number": {"bar": "missed, with an error in a change of 13% (15% among films), against a bar of 10% and 69% for predicting no change", "least_change_taken_as_resolved": "17%"}}, "failed": {"Tauc gap, between like materials": "an error in a change of 29%, against a bar of 9% and 24% for predicting no change"}}, "atoms_in_the_cell": {"Ge": 43, "Se": 57}, "density_g_per_cm3": 4.599, "youngs_modulus_gpa": 24.28, "mean_coordination": 2.86, "mean_bond_length_angstrom": 2.437, "formation_energy_ev_per_atom": -0.166, "static_dielectric_constant": 15.4, "refractive_index": 2.969, "tauc_gap_ev": 1.299, "bulk_modulus_gpa": 18.683, "shear_modulus_gpa": 9.459, "electronic_dielectric_constant": 8.413, "hse06_gap_between_levels_at_gamma_ev": 1.559, "failures": [], "structure_from_the_learned_potential": {"cubic_cell_side_angstrom": 13.939, "positions_angstrom": {"Ge": [[10.504, 12.395, 7.052], [13.761, 1.691, 9.572], [2.687, 1.628, 7.547], [4.326, 8.392, 10.446], [5.792, 6.409, 8.179], [11.827, 13.409, 2.403], [3.848, 0.003, 2.032], [10.68, 9.447, 1.751], [3.939, 2.369, 13.083], [12.979, 0.591, 5.904], [4.864, 13.245, 4.987], [7.162, 7.435, 3.814], [11.123, 6.058, 0.485], [7.186, 12.384, 7.702], [0.823, 8.646, 6.937], [4.086, 8.574, 5.713], [10.459, 1.707, 13.835], [8.039, 10.4, 11.822], [11.103, 11.718, 13.448], [5.571, 1.725, 2.997], [12.91, 3.727, 11.296], [8.908, 0.338, 9.747], [11.742, 5.864, 10.717], [6.339, 5.161, 4.686], [3.202, 3.445, 10.698], [9.555, 10.17, 9.51], [3.458, 9.098, 0.646], [1.21, 4.461, 0.076], [3.12, 6.411, 4.878], [9.038, 4.302, 7.704], [13.423, 9.013, 10.24], [10.609, 6.12, 3.687], [2.946, 13.792, 10.043], [0.618, 11.092, 1.628], [11.979, 3.215, 3.094], [7.281, 1.289, 13.905], [8.762, 3.724, 11.285], [2.709, 4.347, 3.137], [6.306, 8.295, 0.025], [1.786, 11.075, 12.107], [11.581, 8.858, 8.656], [13.396, 4.137, 6.76], [2.949, 2.142, 5.113]], "Se": [[12.766, 4.037, 13.79], [4.655, 5.898, 10.174], [9.983, 9.387, 13.133], [12.573, 0.412, 0.377], [7.352, 3.583, 13.197], [7.515, 3.089, 9.394], [5.158, 0.261, 13.496], [3.691, 11.683, 10.798], [8.635, 10.503, 7.209], [6.932, 12.704, 9.981], [1.819, 12.478, 0.092], [10.806, 12.278, 9.558], [7.823, 1.388, 2.257], [13.715, 11.298, 10.9], [1.485, 3.411, 8.688], [5.018, 11.887, 6.904], [8.024, 3.765, 5.415], [11.313, 4.411, 5.215], [9.973, 12.054, 1.837], [12.885, 7.525, 12.001], [12.863, 10.004, 0.395], [1.737, 5.138, 11.828], [1.431, 8.087, 9.184], [4.596, 1.135, 8.942], [8.082, 6.563, 8.026], [4.596, 5.047, 6.46], [5.297, 4.215, 2.694], [5.253, 8.719, 7.881], [8.876, 13.882, 12.815], [9.785, 4.53, 2.097], [11.993, 2.036, 7.726], [5.351, 10.477, 0.212], [9.328, 7.789, 4.798], [13.617, 12.251, 3.478], [6.873, 8.157, 11.633], [9.479, 5.962, 11.548], [11.627, 6.471, 8.395], [1.346, 13.627, 8.226], [5.874, 1.416, 5.383], [2.204, 9.592, 2.598], [2.337, 10.211, 5.969], [10.795, 2.341, 11.355], [1.984, 1.193, 11.771], [12.619, 9.67, 6.652], [8.059, 7.755, 1.563], [2.106, 8.791, 12.65], [5.773, 9.342, 4.167], [1.601, 6.097, 1.671], [5.526, 12.335, 2.946], [2.573, 13.699, 4.562], [0.864, 6.619, 5.654], [2.214, 2.472, 1.002], [12.369, 7.088, 2.511], [0.378, 2.535, 4.973], [11.029, 1.006, 4.089], [4.474, 6.961, 0.687], [8.628, 0.193, 6.999]]}}, "structure_relaxed_by_dft": {"cubic_cell_side_angstrom": 14.015, "positions_angstrom": {"Ge": [[10.83, 13.126, 7.046], [13.655, 1.118, 9.474], [2.63, 1.669, 7.697], [4.64, 7.878, 11.577], [5.563, 6.243, 8.635], [12.038, 13.57, 2.228], [3.791, 0.121, 2.072], [11.022, 9.645, 2.034], [3.541, 2.23, 12.694], [13.287, 0.761, 5.603], [4.848, 13.376, 5.006], [7.179, 7.403, 3.894], [11.143, 6.21, 0.478], [7.226, 12.238, 7.671], [0.715, 8.444, 6.914], [4.212, 8.25, 6.107], [10.569, 1.724, 13.847], [8.437, 10.826, 11.46], [11.087, 11.653, 13.522], [5.592, 1.812, 2.944], [13.088, 3.793, 11.321], [8.867, 0.297, 9.822], [11.784, 5.885, 10.574], [6.233, 5.255, 4.75], [3.432, 3.93, 10.68], [9.674, 10.341, 9.236], [3.445, 9.224, 0.583], [1.292, 4.705, 0.044], [3.859, 5.854, 5.422], [8.934, 4.408, 7.616], [13.405, 9.076, 10.188], [10.667, 6.146, 3.733], [2.868, 13.666, 10.062], [0.724, 11.063, 1.609], [12.209, 3.421, 3.037], [7.265, 1.39, 13.88], [8.856, 3.685, 11.262], [2.916, 4.459, 3.244], [6.594, 8.761, 0.068], [1.737, 11.09, 12.152], [11.65, 8.996, 8.529], [13.571, 4.698, 6.808], [3.001, 2.338, 5.272]], "Se": [[12.908, 4.289, 13.795], [5.534, 5.58, 10.955], [10.01, 9.411, 13.732], [12.728, 0.452, 0.162], [7.549, 3.674, 13.265], [7.586, 2.954, 9.412], [5.098, 0.456, 13.443], [3.588, 11.51, 10.71], [8.508, 10.345, 7.137], [6.981, 12.476, 10.074], [1.904, 12.471, 0.091], [10.893, 12.463, 9.478], [7.803, 1.32, 2.166], [13.729, 11.336, 10.94], [1.1, 3.099, 8.893], [4.982, 11.992, 6.933], [7.985, 3.809, 5.356], [11.455, 4.45, 5.218], [10.127, 12.269, 1.819], [12.663, 7.665, 11.931], [12.972, 10.019, 0.417], [1.809, 5.424, 11.859], [1.225, 7.96, 9.188], [4.519, 1.077, 9.172], [7.673, 6.559, 7.758], [3.99, 4.775, 7.591], [5.433, 4.275, 2.575], [4.764, 8.477, 8.463], [8.862, 0.005, 12.832], [9.865, 4.594, 2.099], [11.85, 1.445, 7.552], [5.229, 10.728, 0.091], [9.4, 7.78, 4.857], [13.802, 12.38, 3.359], [7.243, 8.545, 11.78], [9.491, 5.944, 11.337], [11.513, 6.616, 8.268], [1.352, 13.568, 8.144], [5.915, 1.462, 5.344], [2.352, 9.618, 2.658], [2.41, 9.846, 5.996], [10.944, 2.371, 11.379], [1.735, 0.776, 11.809], [12.76, 9.778, 6.571], [8.12, 8.317, 1.831], [1.859, 8.841, 12.86], [5.809, 9.229, 4.624], [1.781, 6.244, 1.721], [5.32, 12.368, 2.958], [2.568, 13.975, 4.578], [0.786, 6.515, 5.555], [2.251, 2.633, 0.732], [12.421, 7.12, 2.487], [0.468, 2.921, 5.099], [11.291, 1.144, 3.902], [4.733, 7.185, 0.219], [8.477, 0.173, 7.103]]}}, "run_times": ["melt and quench on a learned NEP in LAMMPS, and an anneal on PET-MAD-S 1.6, 6 runs (100 atoms): 814 to 898 s each on 4 vCPUs (Intel Xeon).", "r²SCAN+rVV10 relaxation in VASP, 6 runs (100 atoms): 328 to 1,260 s each on 16 vCPUs (AMD EPYC, Intel Xeon).", "r²SCAN response to a field in VASP, 4 runs (100 atoms): 1,115 to 2,307 s each on 16 vCPUs (AMD EPYC, Intel Xeon).", "r²SCAN+rVV10 force constants in VASP, 4 runs (100 atoms): 398 to 4,824 s each on 16 vCPUs (AMD EPYC, Intel Xeon).", "r²SCAN+rVV10 elastic constants in VASP, 6 runs (100 atoms): 654 to 1,059 s each on 16 vCPUs (AMD EPYC, Intel Xeon).", "HSE06 levels in VASP, 4 runs (100 atoms): 117 to 226 s each on 16 vCPUs (AMD EPYC, Intel Xeon).", "r²SCAN optical spectrum in VASP, 4 runs (100 atoms): 336 to 565 s each on 16 vCPUs (AMD EPYC, Intel Xeon)."]}